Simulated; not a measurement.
{"formula": "YZnGa5", "space_group": "P4/mmm", "property": "electric field gradients and quadrupole couplings", "method": {"name": "r²SCAN", "program": "dft", "known_error": "In our tests on 74 crystals, 83 quadrupole couplings of various elements lay typically 10% from the measured ones, and within 25% four times in five, though small ones can be far off."}, "notes": ["The gradients are for atoms at rest. Vzz is the tensor's principal value of largest size. A coupling is the size of eQVzz/h, for the isotope's tabulated quadrupole moment Q (Stone, IAEA, INDC(NDS)-0833, 2021). A site's number counts its element's sites in the structure's order."], "caution": "Some of these results are doubtful; see the notes after them.", "structure": {"cell": {"a": 4.442, "c": 6.7}, "sites": [["Y", "1a", 0, 0, 0], ["Zn", "1b", 0, 0, 0.5], ["Ga", "1c", 0.5, 0.5, 0], ["Ga", "4i", 0, 0.5, 0.2984]], "relaxed_in": "r²SCAN", "starting_structure": "a calculated one from the Alexandria database"}, "values": {"sites": {"Y": {"Vzz_1e21_V_per_m2": -1.71, "asymmetry": 0.0}, "Zn": {"Vzz_1e21_V_per_m2": null}, "Ga1": {"Vzz_1e21_V_per_m2": 5.13, "asymmetry": 0.0, "Vzz_axis": "along c", "isotope": "69Ga", "quadrupole_coupling_size_MHz": 21.2, "highest_NQR_line_MHz": 10.6}, "Ga2": {"Vzz_1e21_V_per_m2": 8.34, "asymmetry": 0.18, "Vzz_axis": "at right angles to c", "isotope": "69Ga", "quadrupole_coupling_size_MHz": 34.5, "highest_NQR_line_MHz": 17.3}}}, "ground_state": {"method": "r²SCAN", "program": "dft", "energy_above_hull_meV_per_atom": 106, "magnetic_order": "none"}, "notes_on_the_results": {"notes": ["In 10²¹ V/m², Vzz comes out as −0.29 (asymmetry 0.00) at Zn. That isn't given as a value, since it changes much with the k-points.", "By Löwdin's projections, Ga1's p orbital along the axis of Vzz holds 0.59 electrons, and the two across it 0.71 each on average; Ga2's p orbital along the axis of Vzz holds 0.55 electrons, and the two across it 0.79 each on average. These counts move charge from anions to cations, so they compare only between sites with like neighbours, and to about 0.03 electron. In our tests such counts followed large changes of a gradient, but not always those of about 10%.", "At Y, a coarser mesh of k-points may change the gradient by up to a quarter, or by 0.04 × 10²¹ V/m² where it is small."]}, "run_times": {"this_property": ["r²SCAN single point with electric field gradients (7 atoms, 3,042 k-points): 14 s on 16 vCPUs (AMD EPYC).", "r²SCAN single point with electric field gradients (7 atoms, 1,372 k-points): 22 s on 4 vCPUs (AMD EPYC).", "r²SCAN single point (7 atoms, 640 k-points): 19 s on 4 vCPUs (AMD EPYC).", "Together these used 6.5 vCPU-minutes."]}}